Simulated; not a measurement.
{"material": "amorphous SiO₂/largely crystalline HfO₂ with an oxide layer of 50% Ra and 50% Zr, at 10.9×10¹⁴ cations/cm²", "family": "thinner and thicker dipole layers between amorphous silica and largely crystalline hafnia", "design": {"dopant": "Ra", "codopant": "Zr", "share": 50, "cations": 12}, "added_cations_1e14_per_cm2": {"Ra": 5.44, "Zr": 5.44}, "method": "Learned potentials made this structure. NEP89 quenched the two films, and PET-MAD relaxed them, and then, with every mass set to 25 u, melted the middle of the stack at 5000 K, held it at 3200 K for 4.5 ps, cooled it to 1400 K in 9 ps and then to 100 K, and relaxed it. r²SCAN at 500 eV (PAW, Γ point, dipole correction) then relaxed it for up to 12 steps, towards 0.12 eV/Å. Atoms tagged 0 stayed where the potentials put them, and those tagged 2 moved as one body. The undoped stacks' and crystalline oxides' values were calculated beforehand in the DFT code, with the same PAW files. A threshold shift is the vacuum step of a blank, which is the same stack with a layer of HfO₂, less this stack's. The blank's layer has as many cations as this one. What HSE06 adds to the blank is taken from a blank with eight. No cell was tested for whether bonds still join the silica to the hafnia.", "check_against_measurements": "At this dose the method failed its check. With La, Al and Y, mean shifts from the blank were 0.37 V off, where predicting no shift gives 0.29, though the three came out in the measured order. From the stack with no layer, which wasn't the check's zero, they were 0.20 V off. The measured values were interpolated or scaled from other doses, and the other elements and quantities are unchecked at this one. No measured shift was compared for Ra. No measured shift was compared for Zr.", "limits": "There is no silicon channel, gate metal or fixed charge, and the layer was put at the interface by hand. The potentials have no explicit long-range electrostatics. PET-MAD's energies favour large dipoles more than r²SCAN's do, so it probably exaggerates differences between layers. The slab's free faces can set its gap. The melt's height is fixed by an assumed volume for each oxide, which the added thickness mostly repeats.", "note": "This is one small glass. Its step scatters from glass to glass by 0.6 to 1.2 V, depending on the layer, so only the mean of many is a prediction. A state's shares are as the DFT code divides it among the atoms, and another division would give other shares.", "zero_of_the_shifts": "The blank only adds HfO₂ to HfO₂, which should shift nothing, yet its vacuum step lies 0.41 ± 0.05 V from that of the stack with no layer, for an unknown cause. So the zero of these shifts is unsure by about that much, and those from the blank were mostly more negative than the measured ones.", "threshold_shift_of_all_cells_V": {"mean": -0.946, "standard_error": 0.072, "cells": 127, "mean_from_the_stack_with_no_layer": -0.534}, "r2SCAN": {"vacuum_step_hafnia_less_silica_eV": -1.736, "slab_gap_eV": 3.714, "highest_filled_state_shares": {"Si": 0.04, "O": 0.93, "Hf": 0.0, "Ra": 0.03, "Zr": 0.0}, "lowest_empty_state_shares": {"Si": 0.0, "O": 0.4, "Hf": 0.59, "Ra": 0.0, "Zr": 0.01}, "threshold_shift_V": 0.69, "largest_force_left_eV_per_angstrom": 0.115, "dopants": {"Ra": {"effective_coordination_number": 6.69, "oxygen_bond_angstrom": 2.851, "share_of_its_oxygens_on_Si": 0.39, "share_of_its_oxygens_on_Hf": 0.39}, "Zr": {"effective_coordination_number": 4.83, "oxygen_bond_angstrom": 2.049, "share_of_its_oxygens_on_Si": 0.26, "share_of_its_oxygens_on_Hf": 0.43}}, "Si_O_Si_bridges": 43, "oxygens_on_one_Si": 10, "O_O_bonds": 0}, "structure_from_the_learned_potentials": {"cell_angstrom": [10.5, 10.5, 31.0], "elements": "Si O O Si Si Si Si O O Si Si O Si O O O O O O Si O O Si O O O O Si O Si O Si O O O O O O Si O O O Si O Si O Si Si O Si O Si Si O O Si O O O O O O O Si O Si O O O O O O O O O Hf Hf Hf O O O Hf O Hf O Hf O Hf Hf Hf O O O Hf O O Hf Hf O O Hf Hf O O O Hf O O Hf O O Hf O O O O O Hf Hf O O Hf O O Hf O O Hf Hf O O O O O O O O O O O Hf O O O Ra O O O O Zr Ra O O O O O Zr Ra O O O Zr Zr O O Ra O Ra Zr Zr O O Ra O", "tags": "000110000011010101110110011001011111011101001111100011011110010010101010121212222212222122112112112121211122111211212122112212222111211211211122111111111111111111111111111111", "positions_angstrom": [[0.76, 0.581, 5.843], [4.452, 4.374, 8.009], [8.65, 3.185, 6.732], [2.6, 2.46, 13.417], [9.844, 3.968, 10.479], [4.683, 7.5, 6.542], [5.706, 1.906, 5.936], [0.191, 9.733, 6.55], [2.17, 0.05, 5.191], [8.631, 1.666, 6.143], [6.288, 6.822, 10.473], [4.827, 6.471, 9.937], [9.533, 9.768, 7.692], [9.222, 1.108, 12.464], [4.379, 6.017, 5.93], [0.026, 2.482, 10.628], [1.183, 1.844, 6.768], [8.963, 9.207, 11.47], [8.46, 3.877, 11.333], [4.419, 2.708, 10.916], [5.341, 3.475, 5.671], [5.492, 10.028, 9.371], [7.016, 4.21, 11.946], [3.704, 10.429, 7.446], [3.813, 7.754, 7.898], [10.207, 9.773, 9.153], [0.328, 5.076, 11.129], [9.352, 4.511, 7.336], [2.787, 3.875, 6.032], [0.185, 1.379, 11.801], [4.206, 8.718, 5.552], [6.435, 4.56, 15.094], [6.877, 0.283, 11.543], [6.92, 4.027, 13.567], [3.094, 1.642, 14.731], [0.428, 7.738, 10.837], [7.197, 1.58, 5.393], [6.273, 8.275, 11.161], [3.159, 4.454, 9.049], [6.651, 5.735, 11.6], [8.646, 0.603, 7.386], [3.602, 4.032, 10.536], [1.56, 3.396, 6.98], [2.054, 3.38, 8.525], [3.486, 7.203, 9.379], [3.771, 2.16, 12.307], [0.443, 6.485, 11.932], [10.362, 9.225, 10.65], [3.041, 8.292, 10.446], [7.62, 7.162, 7.691], [9.89, 1.242, 5.15], [4.726, 0.668, 8.476], [5.705, 9.773, 10.975], [4.891, 5.134, 14.93], [8.622, 8.436, 7.688], [8.215, 10.316, 12.376], [7.31, 6.791, 9.231], [0.786, 10.4, 11.359], [1.174, 1.915, 12.938], [9.582, 4.357, 8.932], [0.354, 4.46, 6.701], [7.827, 9.86, 13.856], [4.675, 0.869, 5.216], [4.265, 4.461, 6.385], [4.221, 1.643, 9.712], [3.661, 10.243, 5.82], [2.492, 5.926, 9.132], [8.454, 5.859, 7.107], [9.884, 6.648, 13.087], [5.608, 1.663, 7.553], [5.947, 3.13, 11.304], [6.298, 7.531, 6.804], [6.662, 6.295, 20.25], [6.542, 1.601, 25.848], [6.212, 10.318, 20.822], [5.104, 1.6, 24.322], [4.782, 5.229, 19.77], [10.36, 5.095, 24.318], [6.216, 10.349, 24.035], [8.987, 5.094, 25.786], [3.691, 6.855, 23.843], [10.354, 1.599, 24.319], [10.019, 5.201, 22.162], [5.102, 8.601, 24.328], [3.689, 10.353, 23.84], [7.69, 10.348, 25.42], [8.949, 3.34, 23.835], [2.807, 7.524, 21.86], [7.692, 6.848, 25.42], [7.693, 3.345, 25.418], [0.97, 0.014, 19.469], [3.866, 5.901, 18.106], [3.731, 8.605, 25.8], [0.742, 5.604, 20.475], [7.72, 1.836, 21.819], [8.942, 6.85, 23.835], [4.189, 0.176, 21.536], [7.906, 10.332, 21.945], [1.29, 8.6, 25.847], [4.724, 8.939, 18.89], [2.44, 6.85, 25.424], [9.44, 3.15, 21.587], [6.225, 3.348, 24.027], [10.268, 1.436, 22.273], [3.395, 3.779, 19.966], [2.769, 3.43, 21.782], [0.976, 3.347, 24.027], [6.548, 5.096, 25.848], [0.904, 10.392, 21.511], [2.659, 8.673, 17.11], [0.887, 3.524, 20.872], [2.441, 3.348, 25.421], [9.381, 9.934, 20.723], [2.414, 1.366, 21.844], [0.969, 6.85, 24.034], [4.715, 8.724, 22.226], [0.967, 10.351, 24.034], [8.267, 6.424, 21.686], [2.437, 10.351, 25.424], [8.983, 8.6, 25.79], [3.991, 0.878, 19.601], [5.898, 8.207, 20.368], [3.732, 1.6, 25.796], [3.698, 3.346, 23.839], [6.247, 3.236, 21.517], [6.217, 6.851, 24.036], [1.296, 5.097, 25.847], [10.354, 8.6, 24.32], [5.109, 5.097, 24.323], [2.227, 5.538, 21.883], [10.432, 7.748, 17.589], [0.783, 8.544, 22.286], [8.939, 10.35, 23.833], [0.068, 2.759, 17.125], [4.983, 1.843, 22.268], [6.543, 8.599, 25.85], [2.699, 9.426, 20.889], [2.225, 0.733, 17.319], [1.29, 1.603, 25.849], [7.489, 8.298, 21.876], [2.899, 9.919, 18.81], [6.466, 3.231, 16.034], [3.736, 5.099, 25.792], [8.983, 1.594, 25.793], [5.882, 1.297, 14.103], [7.349, 5.758, 15.694], [9.496, 6.8, 20.167], [1.93, 9.455, 14.046], [4.806, 10.243, 15.946], [10.294, 1.426, 18.439], [5.534, 7.676, 16.449], [1.972, 6.684, 12.597], [4.262, 6.949, 20.644], [0.868, 5.186, 18.499], [2.105, 6.109, 15.86], [9.157, 2.592, 19.633], [3.119, 5.861, 14.202], [2.662, 3.402, 17.211], [2.513, 4.01, 13.759], [6.064, 3.56, 19.578], [4.874, 4.644, 22.011], [9.312, 8.725, 18.944], [2.876, 10.276, 15.661], [4.479, 9.978, 12.014], [9.07, 10.494, 17.846], [6.339, 1.059, 18.278], [7.781, 4.462, 21.707], [9.841, 8.33, 14.841], [1.881, 6.843, 17.787], [2.998, 8.637, 12.485], [4.081, 7.642, 13.804], [7.419, 8.413, 18.789], [8.731, 4.698, 17.713], [1.8, 7.25, 19.876]]}, "structure_after_r2SCAN": {"cell_angstrom": [10.5, 10.5, 31.0], "elements": "Si O O Si Si Si Si O O Si Si O Si O O O O O O Si O O Si O O O O Si O Si O Si O O O O O O Si O O O Si O Si O Si Si O Si O Si Si O O Si O O O O O O O Si O Si O O O O O O O O O Hf Hf Hf O O O Hf O Hf O Hf O Hf Hf Hf O O O Hf O O Hf Hf O O Hf Hf O O O Hf O O Hf O O Hf O O O O O Hf Hf O O Hf O O Hf O O Hf Hf O O O O O O O O O O O Hf O O O Ra O O O O Zr Ra O O O O O Zr Ra O O O Zr Zr O O Ra O Ra Zr Zr O O Ra O", "tags": "000110000011010101110110011001011111011101001111100011011110010010101010121212222212222122112112112121211122111211212122112212222111211211211122111111111111111111111111111111", "positions_angstrom": [[0.76, 0.581, 5.843], [4.452, 4.374, 8.009], [8.65, 3.185, 6.732], [2.627, 2.468, 13.316], [9.899, 3.91, 10.448], [4.683, 7.5, 6.542], [5.706, 1.906, 5.936], [0.191, 9.733, 6.55], [2.17, 0.05, 5.191], [8.631, 1.666, 6.143], [6.282, 6.815, 10.471], [4.783, 6.52, 10.003], [9.533, 9.768, 7.692], [9.286, 1.04, 12.397], [4.379, 6.017, 5.93], [0.047, 2.404, 10.538], [1.183, 1.844, 6.768], [9.026, 9.123, 11.459], [8.525, 3.851, 11.314], [4.465, 2.717, 10.866], [5.341, 3.475, 5.671], [5.53, 10.028, 9.328], [7.063, 4.176, 11.881], [3.704, 10.429, 7.446], [3.813, 7.754, 7.898], [10.212, 9.783, 9.138], [0.435, 4.984, 11.063], [9.352, 4.511, 7.336], [2.787, 3.875, 6.032], [0.233, 1.302, 11.716], [4.206, 8.718, 5.552], [6.444, 4.51, 15.005], [6.971, 0.266, 11.447], [6.944, 3.96, 13.486], [3.128, 1.701, 14.649], [0.414, 7.64, 10.672], [7.197, 1.58, 5.393], [6.331, 8.272, 11.141], [3.156, 4.46, 9.043], [6.67, 5.7, 11.555], [8.646, 0.603, 7.386], [3.638, 4.046, 10.518], [1.56, 3.396, 6.98], [2.054, 3.38, 8.525], [3.458, 7.222, 9.37], [3.842, 2.179, 12.26], [0.514, 6.429, 11.814], [10.395, 9.148, 10.597], [2.975, 8.378, 10.34], [7.62, 7.162, 7.691], [9.89, 1.242, 5.15], [4.726, 0.668, 8.476], [5.779, 9.772, 10.925], [4.898, 5.061, 14.79], [8.622, 8.436, 7.688], [8.269, 10.261, 12.321], [7.27, 6.765, 9.206], [0.841, 10.316, 11.296], [1.238, 1.853, 12.823], [9.582, 4.357, 8.932], [0.354, 4.46, 6.701], [7.847, 9.828, 13.789], [4.675, 0.869, 5.216], [4.265, 4.461, 6.385], [4.205, 1.639, 9.689], [3.661, 10.243, 5.82], [2.488, 5.93, 9.118], [8.454, 5.859, 7.107], [9.988, 6.58, 12.989], [5.608, 1.663, 7.553], [6.01, 3.108, 11.19], [6.298, 7.531, 6.804], [6.867, 6.289, 19.933], [6.69, 1.584, 25.589], [6.349, 10.311, 20.565], [5.252, 1.583, 24.063], [4.972, 5.21, 19.482], [10.508, 5.078, 24.059], [6.364, 10.332, 23.776], [9.135, 5.077, 25.527], [3.839, 6.838, 23.584], [10.502, 1.582, 24.06], [10.182, 5.185, 21.91], [5.25, 8.584, 24.069], [3.837, 10.336, 23.581], [7.838, 10.331, 25.161], [9.097, 3.323, 23.576], [3.015, 7.493, 21.581], [7.84, 6.83, 25.161], [7.841, 3.328, 25.159], [1.007, -0.254, 19.214], [4.049, 5.893, 17.846], [3.879, 8.588, 25.541], [0.919, 5.604, 20.24], [7.884, 1.812, 21.546], [9.09, 6.833, 23.576], [4.35, 0.176, 21.246], [8.01, 10.306, 21.715], [1.438, 8.583, 25.588], [4.83, 8.895, 18.688], [2.588, 6.833, 25.166], [9.621, 3.098, 21.262], [6.373, 3.331, 23.768], [10.434, 1.426, 22.022], [3.585, 3.782, 19.738], [2.931, 3.404, 21.526], [1.124, 3.33, 23.768], [6.696, 5.079, 25.589], [1.026, 10.346, 21.255], [2.737, 8.693, 16.913], [1.074, 3.523, 20.659], [2.589, 3.33, 25.162], [9.49, 9.894, 20.546], [2.554, 1.344, 21.56], [1.117, 6.832, 23.775], [4.87, 8.718, 21.97], [1.115, 10.334, 23.775], [8.434, 6.404, 21.395], [2.585, 10.334, 25.165], [9.131, 8.582, 25.531], [4.12, 0.854, 19.33], [6.083, 8.202, 20.096], [3.88, 1.583, 25.537], [3.846, 3.329, 23.58], [6.423, 3.226, 21.252], [6.365, 6.833, 23.777], [1.444, 5.08, 25.588], [10.502, 8.583, 24.061], [5.257, 5.08, 24.064], [2.404, 5.529, 21.655], [10.56, 7.663, 17.365], [0.917, 8.52, 22.046], [9.087, 10.333, 23.574], [0.157, 2.758, 16.725], [5.124, 1.838, 22.012], [6.691, 8.582, 25.591], [2.843, 9.416, 20.673], [2.162, 0.782, 17.206], [1.438, 1.586, 25.59], [7.614, 8.26, 21.667], [3.017, 9.882, 18.61], [6.454, 3.184, 15.942], [3.884, 5.081, 25.533], [9.131, 1.577, 25.534], [5.952, 1.309, 13.973], [7.349, 5.71, 15.582], [9.688, 6.804, 19.924], [1.998, 9.481, 13.923], [4.795, 10.314, 15.859], [10.596, 1.383, 18.006], [5.575, 7.695, 16.217], [2.055, 6.691, 12.403], [4.471, 6.896, 20.42], [1.07, 5.15, 18.286], [2.181, 6.137, 15.63], [9.459, 2.514, 19.327], [3.187, 5.846, 13.992], [2.887, 3.462, 16.856], [2.467, 4.018, 13.616], [6.252, 3.536, 19.327], [5.096, 4.647, 21.8], [9.537, 8.771, 18.703], [2.889, 10.333, 15.534], [4.543, 10.001, 11.938], [9.324, 10.456, 17.486], [6.535, 0.985, 18.0], [7.977, 4.43, 21.399], [9.895, 8.311, 14.728], [2.004, 6.821, 17.549], [3.05, 8.671, 12.38], [4.155, 7.624, 13.626], [7.605, 8.548, 18.596], [8.894, 4.666, 17.486], [1.995, 7.24, 19.639]]}, "run_times": ["melt and quench of 2 cells with the learned potential PET-MAD, 64 runs (174 atoms): 2,303 to 6,166 s each on 4 vCPUs (AMD EPYC, Intel Xeon).", "r²SCAN relaxation, 127 runs (174 atoms): 258 to 2,136 s each on 16 vCPUs (AMD EPYC, Intel Xeon).", "HSE06 single point, 4 runs (174 atoms): 678 to 1,135 s each on 16 vCPUs (AMD EPYC)."]}